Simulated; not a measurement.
{"material": "amorphous B₄₂Si₂₉H₁₆N₁₃ at 2.162 g/cm³", "nominal_atomic_percent": {"B": 42.0, "H": 16.0, "N": 13.0, "Si": 29.0}, "how_its_cells_were_made": "Learned potentials (NEPs) cooled 6 melts of about 113 atoms (starting temperature 2700 to 3100 K) at 5.8 to 26 K/ps, at the stated density. Of several coolings of each, the amorphous one of lowest energy was annealed by the learned potential PET-MAD. The amorphous ones were 6 from NEP89. VASP, in r²SCAN+rVV10 without spin, then relaxed each glass's atoms at 0 K. Springs hindered gas molecules from forming while it was hot. The density is an input. So fast a quench leaves far more dangling bonds than a real film has, and the composition may really crystallise or unmix.", "cell": "Number 1 of 6. One cell's values scatter about the glass's.", "atoms_in_the_cell": {"B": 47, "H": 18, "N": 15, "Si": 33}, "structure": {"method": "A learned potential's quench, last relaxed in r²SCAN+rVV10 by our DFT code.", "cubic_cell_side_angstrom": 10.85, "positions_angstrom": {"B": [[8.13, 8.85, 8.02], [1.59, 3.35, 8.75], [1.38, 4.95, 7.72], [1.06, 2.3, 6.12], [2.97, 4.44, 8.49], [8.96, 7.37, 10.24], [8.24, 7.21, 7.44], [10.5, 5.14, 2.54], [9.54, 8.44, 6.93], [10.24, 8.6, 10.27], [3.16, 2.71, 8.26], [6.54, 6.4, 3.28], [0.3, 3.02, 7.56], [9.31, 4.75, 3.56], [7.7, 7.49, 9.07], [3.14, 8.14, 8.22], [7.43, 4.83, 3.48], [0.54, 6.45, 8.26], [3.4, 4.14, 5.59], [2.99, 2.46, 6.39], [7.27, 7.98, 3.15], [0.55, 4.07, 6.18], [5.82, 1.12, 0.19], [0.54, 9.31, 9.1], [7.02, 5.51, 4.95], [1.92, 5.11, 5.87], [8.37, 4.37, 4.82], [9.81, 6.61, 7.13], [2.48, 6.15, 1.4], [9.72, 9.61, 8.47], [1.87, 3.48, 5.17], [0.25, 9.21, 7.44], [3.23, 5.28, 6.98], [2.33, 1.39, 1.84], [4.01, 3.77, 7.21], [8.99, 6.23, 8.83], [6.22, 7.14, 9.84], [1.69, 1.94, 7.72], [8.56, 8.91, 9.64], [1.43, 8.1, 8.1], [0.37, 7.59, 6.83], [1.6, 10.78, 1.44], [0.9, 7.73, 9.74], [10.48, 6.61, 10.0], [4.93, 2.14, 1.38], [7.88, 0.79, 4.82], [0.03, 1.61, 1.37]], "H": [[1.3, 3.19, 9.89], [5.22, 3.69, 7.27], [6.24, 2.24, 8.44], [9.59, 10.8, 8.42], [1.1, 10.27, 9.51], [8.57, 7.03, 0.54], [1.58, 0.83, 8.12], [3.4, 4.95, 9.49], [1.8, 3.3, 3.96], [5.29, 6.56, 9.36], [0.88, 4.26, 0.36], [0.59, 10.2, 6.75], [6.72, 4.49, 8.88], [3.83, 2.05, 8.98], [9.25, 8.93, 5.82], [3.9, 0.12, 8.14], [1.34, 6.35, 1.15], [7.91, 9.69, 10.26]], "N": [[6.16, 7.51, 0.36], [2.77, 4.94, 2.15], [9.65, 2.08, 0.78], [7.21, 1.21, 10.55], [1.24, 2.38, 1.85], [4.41, 4.14, 4.45], [2.42, 9.79, 0.84], [4.91, 0.1, 10.58], [5.21, 6.24, 2.67], [4.8, 9.26, 1.96], [0.19, 0.13, 1.48], [3.64, 8.76, 9.41], [5.24, 3.5, 1.78], [3.34, 7.15, 0.88], [3.77, 1.34, 1.76]], "Si": [[4.24, 7.04, 6.94], [6.34, 9.8, 2.53], [7.49, 8.37, 1.16], [9.09, 2.66, 7.82], [1.26, 4.06, 2.27], [9.24, 8.55, 3.2], [9.39, 10.43, 4.61], [6.59, 6.87, 6.29], [9.92, 5.29, 5.62], [6.97, 3.46, 2.11], [2.52, 8.33, 10.72], [8.79, 3.59, 0.41], [5.99, 3.87, 5.13], [7.98, 2.59, 5.69], [9.83, 9.79, 1.04], [6.24, 10.78, 5.61], [7.37, 1.32, 8.79], [7.28, 1.08, 2.91], [1.49, 6.95, 5.19], [4.86, 7.51, 1.51], [2.67, 10.33, 4.65], [0.67, 0.43, 5.29], [3.57, 8.22, 4.96], [6.68, 10.16, 7.8], [4.06, 0.91, 5.61], [8.2, 4.39, 9.08], [10.5, 5.15, 0.55], [10.62, 6.72, 3.69], [4.71, 10.11, 9.07], [4.37, 4.67, 2.78], [6.02, 8.55, 4.75], [3.94, 10.53, 1.12], [8.44, 0.8, 0.86]]}}, "density": {"method": "It's an input.", "g_per_cm3": 2.16}, "pressure": {"method": "The static pressure at that density, in r²SCAN+rVV10 by our DFT code.", "known_error": "It was within 1.5 GPa of VASP's in 19 films. It depends on the quench, and isn't a prediction of a deposited film's stress.", "gpa": -0.3}, "thermal_conductivity": {"method": "Calculated by the harmonic theory of Allen and Feldman, in r²SCAN+rVV10 without spin, by our plane-wave PAW DFT code. That relaxed the cell's atoms again at its volume, to 0.003 eV/Å, and found its force constants by perturbation theory, at 500 eV and the k-point (¼, ¼, ¼). They were interpolated to 4×4×4 wavevectors. The long-ranged forces of the Born charges are left out in this cell, where the filled and empty levels at that k-point, which may be a defect's, lie within 0.5 eV, and the levels there are smeared by 0.05 eV. A mode's diffusivity sums its couplings to the others by the heat flux, and we gave that sum's delta function a Gaussian's standard deviation of 1.7 meV, which is four spacings of the lower half of the modes. The modes have Bose–Einstein statistics, and the structure is frozen at every temperature. Anharmonicity, the long free paths of sound waves, any electrons' heat and a film's interfaces are left out.", "known_error": "It failed its check, and can read far too low. For 17 films of silicon nitride, silicon and carbon at room temperature, it gave a median 0.7 of the measured value, and 0.4 to 1.0 for eight in ten. It told them apart no better than one constant does. Hydrogenated silicon came out at a third of the measured value, and a bulk diamond-like carbon at under a tenth. Three carbon films read 0.8 to 1.5 at room temperature, and 0.4 to 0.9 at 100 K.", "cautions": ["Some of these results are doubtful; see the notes after them."], "at_300_k_w_per_m_k": 0.777, "along_x_y_and_z_at_300_k_w_per_m_k": [0.952, 0.801, 0.579], "by_temperature_w_per_m_k": {"100 K": 0.368, "150 K": 0.536, "200 K": 0.648, "250 K": 0.724, "300 K": 0.777, "400 K": 0.843, "500 K": 0.88, "600 K": 0.902}, "notes_on_the_results": {"cautions": ["In this cell, halving or doubling the Gaussian changes the value at 100 K by 12%."]}}, "run_times": ["r²SCAN+rVV10 relaxation, perturbation theory and Allen–Feldman sums in our DFT code (113 atoms): 559 s on 16 vCPUs (AMD EPYC)."]}